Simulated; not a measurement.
{"material": "amorphous SiO₂/largely crystalline HfO₂ with an oxide layer of 50% La and 50% Ra", "family": "dipole layers between amorphous silica and largely crystalline hafnia", "design": {"dopant": "La", "codopant": "Ra", "share": 50}, "added_cations_1e14_per_cm2": {"La": 3.63, "Ra": 3.63}, "method": "Learned potentials made this structure. NEP89 quenched the two films, and PET-MAD relaxed them, and then, with every mass set to 25 u, melted the middle of the stack at 5000 K, held it at 3200 K for 4.5 ps, cooled it to 1400 K in 9 ps and then to 100 K, and relaxed it. r²SCAN at 500 eV (PAW, Γ point, dipole correction) then relaxed it for up to 12 steps, towards 0.12 eV/Å. Atoms tagged 0 stayed where the potentials put them, and those tagged 2 moved as one body. The undoped stacks' and crystalline oxides' values were calculated beforehand in the DFT code, with the same PAW files. A threshold shift is the vacuum step of a blank, which is the same stack with a layer of HfO₂, less this stack's.", "check_against_measurements": "This method missed its check: for six elements, differences between mean shifts were 0.32 V off, where 0.25 was allowed and predicting no change gives 0.44. That supports a large change's direction, and not its size. The other quantities are unchecked. No measured shift was compared for Ra.", "limits": "There is no silicon channel, gate metal or fixed charge, and the layer was put at the interface by hand. The potentials have no explicit long-range electrostatics. PET-MAD's energies favour large dipoles more than r²SCAN's do, so it probably exaggerates differences between layers. The slab's free faces can set its gap. The melt's height is fixed by an assumed volume for each oxide, which the added thickness mostly repeats.", "note": "This is one small glass. Its step scatters from glass to glass by 0.6 to 1.2 V, depending on the layer, so only the mean of many is a prediction. A state's shares are as the DFT code divides it among the atoms, and another division would give other shares.", "zero_of_the_shifts": "The blank only adds HfO₂ to HfO₂, which should shift nothing, yet its vacuum step lies 0.26 ± 0.05 V from that of the stack with no layer, for an unknown cause. So the zero of these shifts is unsure by about that much, and those from the blank were mostly more negative than the measured ones.", "threshold_shift_of_all_cells_V": {"mean": -1.103, "standard_error": 0.084, "cells": 127, "mean_from_the_stack_with_no_layer": -0.842}, "r2SCAN": {"vacuum_step_hafnia_less_silica_eV": -2.386, "slab_gap_eV": 1.926, "highest_filled_state_shares": {"Si": 0.04, "O": 0.92, "Hf": 0.0, "Ra": 0.04, "La": 0.0}, "lowest_empty_state_shares": {"Si": 0.0, "O": 0.46, "Hf": 0.54, "Ra": 0.0, "La": 0.0}, "threshold_shift_V": 1.226, "largest_force_left_eV_per_angstrom": 0.093, "dopants": {"La": {"effective_coordination_number": 4.98, "oxygen_bond_angstrom": 2.389, "share_of_its_oxygens_on_Si": 0.5, "share_of_its_oxygens_on_Hf": 0.55}, "Ra": {"effective_coordination_number": 6.15, "oxygen_bond_angstrom": 2.807, "share_of_its_oxygens_on_Si": 0.48, "share_of_its_oxygens_on_Hf": 0.56}}, "Si_O_Si_bridges": 42, "oxygens_on_one_Si": 12, "O_O_bonds": 0}, "structure_from_the_learned_potentials": {"cell_angstrom": [10.5, 10.5, 30.0], "elements": "Si Si O O Si O Si O Si Si O O O O O O Si O O Si O O Si O O O O O Si O O O O Si O O Si Si O O Si O Si Si O O Si Si O O O O O O Si O O O O O O O Si O O Si O Si Si O O Si O O O O O O Hf O Hf O O O Hf O O O O O O O Hf O O Hf O O O Hf O Hf Hf Hf Hf O Hf O Hf Hf O Hf O O O O O Hf O O Hf Hf O O Hf Hf O O O O O O O O O Hf Hf O O O Hf O Hf Hf Ra Ra O O O La O O Ra La La O O La O O Ra O", "tags": "010100001110000111011110010011111110011000011100010101100011100111101110222111122111211111221222111121221221211221212112212121111211122211211112111111111111111111", "positions_angstrom": [[4.026, 0.804, 6.08], [8.528, 6.217, 11.54], [7.85, 9.579, 5.233], [8.096, 6.186, 9.968], [6.425, 9.243, 5.991], [7.815, 1.216, 8.447], [9.622, 6.257, 5.909], [5.628, 2.714, 8.727], [5.202, 7.908, 11.054], [3.3, 3.497, 11.557], [3.371, 4.588, 12.738], [0.784, 2.546, 5.388], [5.471, 4.987, 5.44], [0.204, 5.222, 5.208], [9.85, 6.064, 7.527], [5.87, 7.52, 9.619], [6.692, 1.803, 9.526], [1.953, 9.912, 9.453], [6.724, 6.075, 7.501], [6.699, 6.232, 9.111], [0.086, 4.015, 9.543], [3.562, 4.095, 10.085], [0.865, 2.723, 10.115], [9.876, 7.841, 5.562], [8.093, 5.905, 5.399], [3.801, 8.592, 10.68], [2.8, 4.302, 5.328], [1.184, 4.244, 7.401], [7.921, 9.164, 11.323], [5.786, 0.747, 10.434], [1.308, 6.316, 9.228], [1.99, 2.013, 9.177], [5.139, 8.862, 14.856], [4.751, 4.058, 8.993], [5.866, 4.984, 9.663], [3.598, 0.368, 7.613], [8.024, 10.09, 8.357], [3.485, 4.525, 14.375], [6.365, 8.918, 11.712], [4.524, 2.376, 5.923], [1.084, 0.961, 5.692], [5.212, 10.276, 5.607], [9.383, 9.387, 5.803], [8.894, 1.618, 11.423], [9.834, 5.405, 11.986], [3.289, 0.438, 11.488], [1.238, 4.073, 5.789], [2.177, 0.593, 8.402], [4.113, 4.438, 7.58], [5.352, 0.453, 13.168], [6.049, 7.687, 5.592], [4.948, 6.84, 12.2], [2.629, 0.649, 5.211], [8.228, 9.364, 9.768], [4.644, 10.39, 14.62], [6.734, 9.429, 7.593], [9.28, 9.691, 7.408], [1.032, 0.646, 7.279], [7.681, 2.412, 10.67], [1.744, 3.018, 11.5], [10.241, 1.601, 10.552], [10.432, 10.447, 5.11], [4.257, 4.004, 6.023], [8.404, 0.097, 11.973], [8.667, 7.844, 11.943], [2.526, 9.599, 10.942], [7.509, 5.515, 12.623], [0.467, 5.274, 8.421], [4.777, 0.963, 11.709], [7.914, 10.06, 15.848], [1.465, 9.014, 11.926], [6.55, 6.152, 5.906], [5.46, 9.878, 24.078], [7.925, 8.459, 22.735], [2.91, 10.002, 24.191], [10.189, 6.879, 19.954], [9.04, 2.324, 12.843], [0.242, 1.232, 22.2], [1.529, 3.081, 18.615], [10.433, 10.03, 24.234], [9.761, 1.456, 23.881], [4.844, 10.321, 19.753], [0.115, 8.353, 22.127], [2.29, 5.597, 14.809], [9.528, 4.793, 23.748], [0.301, 3.601, 14.215], [5.416, 0.815, 15.743], [0.26, 4.532, 19.271], [4.894, 2.918, 19.882], [0.158, 4.932, 22.062], [3.021, 6.66, 24.119], [7.95, 4.607, 22.564], [3.809, 1.361, 20.363], [0.525, 3.118, 24.028], [8.394, 6.485, 24.209], [6.681, 10.064, 22.508], [4.564, 2.55, 11.891], [4.823, 5.222, 14.95], [5.298, 5.386, 18.999], [1.361, 6.337, 18.995], [5.489, 1.403, 22.272], [3.767, 8.58, 20.161], [4.164, 8.342, 23.629], [1.854, 3.114, 22.502], [8.958, 4.252, 13.654], [2.677, 8.369, 22.215], [1.566, 10.065, 22.585], [5.057, 7.996, 18.736], [4.216, 1.156, 23.882], [9.026, 4.877, 20.259], [1.001, 3.218, 16.713], [9.587, 8.134, 23.786], [0.334, 6.545, 24.09], [7.682, 6.649, 20.777], [2.755, 4.907, 22.274], [2.782, 1.375, 18.528], [5.742, 1.846, 24.89], [4.024, 4.687, 20.267], [7.796, 10.188, 20.747], [8.612, 3.065, 24.59], [6.89, 6.434, 22.692], [8.896, 8.413, 20.401], [8.0, 0.975, 23.16], [8.639, 2.955, 20.551], [4.284, 5.043, 23.783], [6.728, 6.666, 18.508], [5.243, 8.476, 21.855], [5.273, 5.2, 22.003], [0.923, 10.286, 16.668], [3.441, 3.12, 23.952], [2.315, 10.155, 20.554], [2.805, 6.593, 20.477], [2.401, 3.076, 20.556], [5.513, 6.872, 24.066], [2.694, 1.251, 22.36], [1.648, 6.569, 22.521], [0.642, 4.908, 15.696], [7.58, 1.308, 18.274], [5.973, 4.398, 24.57], [0.178, 1.615, 18.969], [1.303, 10.334, 18.582], [7.958, 8.329, 18.63], [8.842, 1.198, 19.727], [6.802, 2.912, 23.65], [3.573, 7.403, 16.443], [6.05, 3.476, 17.11], [8.044, 5.116, 18.566], [2.194, 8.378, 18.665], [3.07, 0.003, 14.6], [6.338, 9.991, 17.646], [3.25, 3.046, 14.928], [7.663, 3.347, 14.906], [9.557, 8.243, 16.318], [7.485, 1.109, 14.374], [6.254, 6.841, 14.106], [6.55, 6.852, 16.579], [2.75, 4.787, 18.55], [1.509, 1.549, 14.991], [10.066, 9.759, 19.481], [9.431, 5.718, 15.037], [1.682, 6.524, 11.624], [0.956, 6.447, 17.061]]}, "structure_after_r2SCAN": {"cell_angstrom": [10.5, 10.5, 30.0], "elements": "Si Si O O Si O Si O Si Si O O O O O O Si O O Si O O Si O O O O O Si O O O O Si O O Si Si O O Si O Si Si O O Si Si O O O O O O Si O O O O O O O Si O O Si O Si Si O O Si O O O O O O Hf O Hf O O O Hf O O O O O O O Hf O O Hf O O O Hf O Hf Hf Hf Hf O Hf O Hf Hf O Hf O O O O O Hf O O Hf Hf O O Hf Hf O O O O O O O O O Hf Hf O O O Hf O Hf Hf Ra Ra O O O La O O Ra La La O O La O O Ra O", "tags": "010100001110000111011110010011111110011000011100010101100011100111101110222111122111211111221222111121221221211221212112212121111211122211211112111111111111111111", "positions_angstrom": [[4.026, 0.804, 6.08], [8.609, 6.429, 11.485], [7.85, 9.579, 5.233], [8.136, 6.361, 9.93], [6.425, 9.243, 5.991], [7.815, 1.216, 8.447], [9.622, 6.257, 5.909], [5.628, 2.714, 8.727], [5.24, 8.055, 11.075], [3.37, 3.67, 11.548], [3.428, 4.74, 12.75], [0.784, 2.546, 5.388], [5.471, 4.987, 5.44], [0.204, 5.222, 5.208], [9.85, 6.064, 7.527], [5.84, 7.537, 9.655], [6.739, 1.855, 9.519], [1.94, 9.977, 9.518], [6.724, 6.075, 7.501], [6.72, 6.29, 9.111], [0.094, 4.037, 9.539], [3.61, 4.263, 10.072], [0.944, 2.787, 10.106], [9.876, 7.841, 5.562], [8.093, 5.905, 5.399], [3.92, 8.864, 10.677], [2.8, 4.302, 5.328], [1.184, 4.244, 7.401], [8.012, 9.317, 11.35], [5.861, 0.822, 10.472], [1.331, 6.341, 9.164], [2.032, 2.05, 9.147], [5.321, 9.282, 14.962], [4.8, 4.1, 8.983], [5.966, 4.983, 9.645], [3.598, 0.368, 7.613], [8.024, 10.09, 8.357], [3.51, 4.902, 14.377], [6.478, 8.968, 11.765], [4.524, 2.376, 5.923], [1.084, 0.961, 5.692], [5.212, 10.276, 5.607], [9.383, 9.387, 5.803], [8.964, 1.782, 11.416], [9.888, 5.561, 11.895], [3.308, 0.681, 11.448], [1.238, 4.073, 5.789], [2.177, 0.593, 8.402], [4.113, 4.438, 7.58], [5.359, 0.664, 13.148], [6.049, 7.687, 5.592], [4.872, 7.057, 12.258], [2.629, 0.649, 5.211], [8.242, 9.436, 9.784], [4.704, 10.747, 14.649], [6.734, 9.429, 7.593], [9.28, 9.691, 7.408], [1.032, 0.646, 7.279], [7.751, 2.519, 10.611], [1.824, 3.162, 11.473], [10.334, 1.669, 10.596], [10.432, 10.447, 5.11], [4.257, 4.004, 6.023], [8.457, 0.27, 11.988], [8.853, 8.037, 11.903], [2.592, 9.78, 11.0], [7.561, 5.816, 12.586], [0.467, 5.274, 8.421], [4.811, 1.144, 11.68], [8.0, 10.639, 15.924], [1.614, 9.203, 12.066], [6.55, 6.152, 5.906], [5.417, 10.455, 24.08], [7.882, 9.036, 22.737], [2.867, 10.578, 24.193], [10.14, 7.462, 19.928], [9.105, 2.582, 12.793], [0.203, 1.822, 22.214], [1.436, 3.637, 18.64], [10.39, 10.606, 24.236], [9.718, 2.032, 23.883], [4.768, 10.869, 19.749], [0.077, 8.904, 22.144], [2.302, 5.996, 14.702], [9.485, 5.369, 23.75], [0.352, 3.919, 14.237], [5.435, 1.292, 15.692], [0.204, 5.1, 19.303], [4.806, 3.465, 19.854], [0.11, 5.526, 22.076], [2.978, 7.236, 24.12], [7.906, 5.184, 22.566], [3.727, 1.912, 20.336], [0.482, 3.695, 24.029], [8.351, 7.062, 24.211], [6.638, 10.64, 22.51], [4.661, 2.741, 11.842], [4.824, 5.643, 14.946], [5.24, 5.943, 18.99], [1.305, 6.885, 18.953], [5.446, 1.98, 22.274], [3.727, 9.118, 20.082], [4.122, 8.918, 23.631], [1.811, 3.691, 22.504], [9.037, 4.545, 13.587], [2.634, 8.945, 22.217], [1.523, 10.642, 22.586], [5.006, 8.552, 18.648], [4.173, 1.732, 23.884], [8.968, 5.446, 20.274], [0.961, 3.712, 16.746], [9.544, 8.711, 23.788], [0.291, 7.121, 24.092], [7.633, 7.212, 20.797], [2.712, 5.483, 22.276], [2.68, 1.915, 18.529], [5.699, 2.422, 24.891], [3.976, 5.247, 20.228], [7.703, 10.742, 20.738], [8.569, 3.641, 24.592], [6.848, 7.01, 22.693], [8.819, 8.966, 20.362], [7.957, 1.552, 23.162], [8.636, 3.515, 20.618], [4.241, 5.619, 23.785], [6.678, 7.183, 18.442], [5.201, 9.035, 21.863], [5.228, 5.754, 22.015], [0.863, 10.767, 16.708], [3.398, 3.696, 23.954], [2.244, 10.714, 20.566], [2.735, 7.154, 20.478], [2.336, 3.629, 20.568], [5.47, 7.448, 24.067], [2.652, 1.827, 22.362], [1.605, 7.146, 22.522], [0.669, 5.339, 15.634], [7.509, 1.894, 18.318], [5.93, 4.974, 24.571], [0.096, 2.174, 18.981], [1.206, 10.883, 18.61], [7.91, 8.849, 18.596], [8.766, 1.768, 19.748], [6.759, 3.489, 23.652], [3.395, 8.024, 16.269], [5.998, 3.988, 17.023], [7.989, 5.634, 18.61], [2.162, 8.935, 18.651], [3.121, 0.27, 14.745], [6.363, 10.534, 17.587], [3.283, 3.486, 15.084], [7.676, 3.714, 14.802], [9.482, 8.625, 16.222], [7.489, 1.51, 14.319], [6.298, 7.163, 14.076], [6.657, 7.238, 16.527], [2.682, 5.338, 18.563], [1.565, 1.944, 15.1], [9.991, 10.342, 19.535], [9.48, 6.085, 14.918], [1.801, 6.682, 11.55], [0.909, 6.911, 17.009]]}, "run_times": ["melt and quench of 2 cells with the learned potential PET-MAD, 64 runs (162 atoms): 2,928 to 5,736 s each on 4 vCPUs (AMD EPYC, Intel Xeon).", "r²SCAN relaxation, 128 runs (162 atoms): 255 to 2,929 s each on 16 vCPUs (AMD EPYC, Intel Xeon).", "HSE06 single point, 4 runs (162 atoms): 498 to 577 s each on 16 vCPUs (AMD EPYC)."]}